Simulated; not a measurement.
{"formula": "CaLaPt10Sb2", "space_group": "R-3", "property": "optical response and colour of a metal", "method": {"name": "r²SCAN", "program": "dft", "known_error": "In our tests on 21 metals, its reflectance near 633 nm missed the measured one by 4 percentage points in the median, but by 19 to 28 in copper, TiN and AuAl₂, and in an earlier test by 38 in VN."}, "notes": ["The spectrum is that of independent particles, without local fields or spin–orbit coupling. The free electrons' damping isn't calculated, but taken as 0.1 eV. The transitions between bands are smeared by 0.1 eV, and their lifetimes, which would smooth peaks and dips, are left out.", "A reflectance is a flat surface's at normal incidence, and the colour is that of its mirror reflection in daylight. They and ε are means over polarisations. The film is free-standing and has that mean ε, and the sunlight is AM1.5G. The sphere is far smaller than the wavelength, and a value for a range is a mean over photon energy.", "r²SCAN misplaces the f levels of La, so the transitions from or to them are unreliable.", "The lowest plasmon is taken as the first energy at which ε₁ rises through zero with an ε₂ under 2, or under 5 if that zero is sharp. The strongest peak of energy loss can lie far higher. Over 8 eV ε₁ often grazes zero, so the plasmon can be many eV wide, and another zero could have counted. Its energy hasn't been tested against measurement."], "structure": {"cell": {"a": 5.377, "c": 31.173}, "sites": [["Ca", "3a", 0, 0, 0], ["La", "3b", 0, 0, 0.5], ["Pt", "6c", 0, 0, 0.1659], ["Pt", "6c", 0, 0, 0.3123], ["Pt", "18f", 0.0019, 0.4478, 0.5733], ["Sb", "6c", 0, 0, 0.3932]], "relaxed_in": "r²SCAN", "starting_structure": "a calculated one, made by putting other elements into a structure from the Materials Project or the Crystallography Open Database and relaxing it with the learned potential PET-OMat"}, "values": {"unscreened_plasma_energy_of_free_electrons_eV": 2.43, "least_unscreened_plasma_energy_over_polarisations_eV": 2.28, "polarisation_of_plasmon_and_onset": "along c", "lowest_plasmon_eV": 12.35, "interband_onset_eV": null, "reflectance_percent": {"450 nm": 58, "550 nm": 56, "633 nm": 59, "650 nm": 59}, "permittivity_at_633_nm": {"ε1": 0.0, "ε2": 26}, "interband_ε2": {"0.5 eV": 62, "0.75 eV": 53, "1 eV": 46, "1.25 eV": 35, "1.5 eV": 32, "2 eV": 26, "3 eV": 14, "5 eV": 7.5}, "colour_CIELAB": {"L*": 80, "a*": 1, "b*": -1, "C*": 1}, "sunlight_absorbed_by_an_opaque_piece_percent": 40, "daylight_through_a_10_nm_film_percent": 18, "width_of_hyperbolic_range_eV": 0.0, "absorption_of_a_small_sphere_in_water_um2_per_um3": {"400 to 700 nm": 13, "700 to 1350 nm": 3.9}, "mean_interband_ε2_from_800_to_2500_nm": 44}, "ground_state": {"method": "r²SCAN", "program": "dft", "energy_above_hull_meV_per_atom": 25, "magnetic_order": "none"}, "notes_on_the_results": {"notes": ["The free electrons' plasma energy is 2.43 eV (2.3 across c and 2.7 along c). The plasmon is given for light polarised along c, where the crystal conducts best. That polarisation's ε₁ first rises through zero at 0.37 eV, but with an ε₂ of 116 that is too damped to count as a plasmon. The lowest zero that is sharp, or has little loss, is the plasmon at 12.35 eV.", "For light polarised along c, the ε₂ of the transitions between bands is already over 1 at 0.3 eV, the lowest energy that is looked at, so no onset is given. A clear window, in which it stays under 1 just above the plasmon, is looked for only where the plasmon lies under 5 eV.", "At 633 nm, by axis, ε is 2.9 + 29i across c and −5.8 + 22i along c. Depending on the polarisation, it reflects 58% across c and 61% along c, a contrast of 3 points.", "The absorption of a small sphere of it in water has no strong, clear peak between 0.5 and 5 eV, but rises to 65 μm² per μm³ by 5 eV. The sphere's plasmon needs ε₁ near −3.5 and a small ε₂.", "From 5.50 eV to 7.42 eV, ε₁ is negative for one polarisation and positive for another, and that is the widest of several such stretches. But to count as hyperbolic it has to be larger in size than ε₂ in both, and no such range is 0.05 eV wide. Within that stretch it comes nearest at 6.20 eV, where ε is −1.1 + 5.8i across c and 0.83 + 5.8i along c."]}, "run_times": {"this_property": ["r²SCAN single point with independent-particle optics (14 atoms, 256 k-points, 259 bands, k·p interpolation between the k-points): 59 s on 16 vCPUs (AMD EPYC)."]}}